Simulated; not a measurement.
{"formula": "VSb2O5", "space_group": "Pnma", "property": "vacancy", "of": {"defect": "V vacancy", "charge": 0}, "method": {"name": "r²SCAN+U (U = 1 eV on V) supercell, relaxed in a fixed cell", "program": "dft", "known_error": ""}, "notes": ["It is in an antiferromagnetic supercell of 128 atoms that repeats every 11.0 Å.", "With a U, the energy of elemental V has a shift that is fitted to measured formation enthalpies.", "In the compound the chemical potential of V is at most its element's, and wherever it is lower, the vacancy costs less by as much.", "Only the neutral defect was calculated, though in a crystal with a gap a charged one may cost less.", "The values leave out spin–orbit coupling.", "The remaining notes are on the crystal's structure and ground state.", "r²SCAN+U can choose the wrong magnetic order, or give one to a crystal that really has none.", "A U can give moments to a compound with one d electron that really has none, as it does the metal SrVO₃, and VO₂, whose ions really pair."], "values": {"formation_energy_with_its_atom_put_in_its_element_eV": 5.9, "element_as": "V's fitted energy", "change_of_net_moment_muB": 1.0}, "structure": {"cell": {"a": 5.511, "b": 17.935, "c": 4.875}, "sites": [["V", "4c", 0.1723, 0.25, 0.1208], ["Sb", "8d", 0.1777, 0.5891, 0.9678], ["O", "4c", 0.1586, 0.25, 0.7936], ["O", "8d", 0.0763, 0.6787, 0.7426], ["O", "8d", 0.1342, 0.0439, 0.1604]], "relaxed_in": "r²SCAN+U (U = 1 eV on V)", "starting_structure": "a measured one from the Crystallography Open Database"}, "ground_state": {"method": "r²SCAN+U", "program": "dft", "energy_above_hull_meV_per_atom": 15, "magnetic_order": "antiferromagnetic"}, "notes_on_the_results": {"notes": ["Relaxing moves the nearest atom, O, by 1.82 Å outwards. That counts only the distance from the site, and the whole move is up to 2.57 Å. The distances that shorten by 0.4 Å or more, to under 3.6 Å, are 1 O–V from 3.48 to 1.69 Å, 1 O–Sb from 3.42 to 2.18 Å, 1 O–Sb from 3.42 to 2.61 Å, 1 O–Sb from 4.80 to 3.05 Å, 1 O–Sb from 3.62 to 3.08 Å, 1 O–Sb from 4.14 to 3.51 Å and 7 more, which may include new bonds. Further out, 2 O move by 0.7 to 1.0 Å.", "The crystal's gap in r²SCAN+U is 2.38 eV, and the vacancy leaves 2.0 empty states in it, about 1.0 eV above the valence band, and 6.0 empty states in it, about 1.5 eV above the valence band, and 2.0 empty states in it, about 1.9 eV above the valence band. Further empty levels lie down to about 0.3 eV under the conduction band.", "If V's charge in the crystal is +4, as was assumed, its vacancy leaves four holes. A U can hold them on single atoms, so relaxations were started with them on chosen atoms, and with none chosen. In the lowest, they go mainly to 2 V at 3.0 Å, 1 V at 4.5 Å and 1 V at 4.9 Å from the empty site. The moment within those atoms' spheres is 0.0 μB, against 0.7 in the crystal. Of the four starts, one ended in that state. The start on 2 V at 3.0 Å and 2 V at 4.5 Å ended with them on 2 V at 3.0 Å and 2 V at 4.5 Å, 0.24 eV higher. The start on 1 V at 3.0 Å, 2 V at 4.5 Å and 1 V at 4.9 Å ended with them on 2 V at 3.0 Å, 1 V at 4.5 Å and 1 V at 4.9 Å, 0.05 eV higher. The start on 2 V at 4.5 Å and 2 V at 4.9 Å ended with them on 2 V at 3.0 Å, 1 V at 4.5 Å and 1 V at 4.9 Å, 0.05 eV higher. No start put a lone hole on a single anion. Other placements may be lower.", "A learned potential (PET-OMat) gave DFT its first guess. It also pushed the atoms around this vacancy to look for other minima, and the lowest that it reached in that way led DFT to the same energy as another starting structure. Five further starting structures for DFT had a new bond or two between the vacancy's anions, or one anion moved into the empty site. Those gave no clearly lower form. Also relaxed: the same site from a starting structure with bonded anions, 1.49 eV higher (its largest move is O's 2.02 Å and its shortest new contact is O–O at 2.06 Å); the same site from a starting structure with bonded anions, 1.69 eV higher (its largest move is O's 1.07 Å and its shortest new contact is O–V at 2.04 Å); the same site from a starting structure with an anion in the empty site, 1.80 eV higher (its largest move is O's 1.71 Å and its shortest new contact is O–O at 1.43 Å); the same site from a starting structure with an anion in the empty site, 2.58 eV higher."]}, "run_times": {"this_property": ["The learned potential PET-OMat, relaxations of a supercell with a vacancy (127 atoms, 1 defect position): 8.3 min on 16 vCPUs (AMD EPYC).", "r²SCAN+U relaxation in a fixed cell, 25 runs (3 k-points, spin-polarised): from 3.2 min (128 atoms, 9 steps) to 17 min (127 atoms, 23 steps) on 16 vCPUs (AMD EPYC), summing to 3.7 h.", "r²SCAN+U single point, 4 runs (spin-polarised): from 16 s (64 atoms, 6 k-points) to 5.6 min (127 atoms, 15 k-points) on 16 vCPUs (AMD EPYC), summing to 12 min.", "Together these used 64 vCPU-hours.", "Its runs, timed or not, include those on the perfect crystal, but not any shared ones behind its element's energy."]}}